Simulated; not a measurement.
{"formula": "Ni3S2", "space_group": "P1", "property": "sound speeds, the Debye temperature, and rough estimates of the thermal conductivity", "method": {"name": "Christoffel's equation for sound, starting from the crystal as relaxed in PBE+U (U = 6.2 eV on Ni)", "program": "dft", "run_in": "PBE+U", "by_quantity": ["Debye temperature, longitudinal speed of sound, transverse speed of sound: PBE+U, from the elastic constants"], "in_general": "The elastic constants, from strained cells in the ground state's own method, give the speeds and the Debye temperature. Cahill's model gives the conductivity of a glass, and Slack's formula a rough one for the crystal, with no scattering calculated and the anharmonicity guessed from Poisson's ratio. In our test on 51 measured crystals, with r²SCAN's elastic constants, Slack's was typically off by a factor of 2.6, either way. The ground state's own program gives the stresses. Our own scripts fit the elastic constants to them, and apply the published formulas."}, "values": {"longitudinal_sound_speed_of_a_polycrystal_in_km/s": 4.54, "shear_sound_speed_of_a_polycrystal_in_km/s": 2.17, "Debye_mean_of_the_sound_speeds_in_km/s": 2.43, "highest_sound_speed_in_any_direction_in_km/s": 4.93, "lowest_sound_speed_in_any_direction_in_km/s": 1.7, "acoustic_impedance_of_a_polycrystal_in_MRayl": 22.4, "Debye_temperature_from_the_elastic_constants_in_K": 286, "least_lattice_thermal_conductivity_at_300_K_by_Cahill's_model_in_W/(m_K)": 0.72, "lattice_thermal_conductivity_at_300_K_by_Slack's_formula_in_W/(m_K)": null}, "structure": {"cell": {"a": 4.219, "b": 4.26, "c": 4.499, "alpha": 87.67, "beta": 87.97, "gamma": 88.53}, "sites": [["Ni", "1a", 0, 0, 0], ["Ni", "1a", 0.2436, 0.4725, 0.266], ["Ni", "1a", 0.5312, 0.7567, 0.732], ["S", "1a", 0.0292, 0.5004, 0.7623], ["S", "1a", 0.4998, 0.9773, 0.2399]], "relaxed_in": "PBE+U (U = 6.2 eV on Ni)", "starting_structure": "a measured one from the Crystallography Open Database"}, "notes_on_the_results": {"notes": ["Sound, from the elastic constants by the DFT code's PBE+U: in a polycrystal 4.54 km/s lengthwise and 2.17 in shear, from a bulk modulus of 70.8 GPa, a shear modulus of 23.3 GPa and a density of 4.94 g/cm³. Its acoustic impedance is 22.4 MRayl.", "The three waves' speeds in km/s are 4.64, 2.46 and 2.30 along a; 4.38, 2.38 and 2.32 along b; 4.27, 2.40 and 2.33 along c. Over all directions they range from 1.70 to 4.93.", "Debye temperature: 286 K, from a mean speed of 2.43 km/s, which is over the single crystal's directions and weights the slowest waves most.", "Cahill's model gives 0.72 W/(m K) at 300 K for the conductivity that its lattice would have as a glass, which is roughly the least that it could have.", "In PBE+U it is a metal, whose electrons carry and scatter heat, so Slack's estimate is left out."], "on_the_method": {"caveats": ["Its ground state is ferrimagnetic by opposed spins, unequal in size or number, on sites that are all alike in the starting structure."]}}, "run_times": {"this_calculation": ["PBE+U relaxation in a fixed cell for the elastic constants, 13 runs (5 atoms, 3,840 k-points, spin-polarised): from 10 min (2 steps) to 24 min (5 steps) on 16 vCPUs, summing to 3.2 h."]}}